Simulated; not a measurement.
{"formula": "Ni(H2PO4)2·2H2O", "space_group": "P2_1/c", "property": "orbital make-up of the electronic states", "method": {"name": "r²SCAN+U+rVV10 (U = 2.4 eV on Ni), with Löwdin's projections of the states", "program": "our DFT code", "known_error": "In our tests on eleven compounds of Cr to Ni, VASP's U, which acts on other orbitals than our DFT code's, gave the d states 1 to 9 points more of the valence edge, in one made the lowest empty state another band's, and moved the d states' centre up by up to 0.4 eV and the anion's p down by up to 0.6 in the five where those were compared, while another choice of orbitals often changes a share by 10 to 60% of itself."}, "notes": ["Our DFT code projects the states on free atoms' orbitals, made orthogonal by Löwdin's method, and our own script averages over energy, so counts and shares are approximate.", "A shell's centre is the mean energy of the middle 80% of its filled states, over all its element's atoms, and its marks are the means around their 10% and 90% points. Its count includes its share of the bonds, so a formally empty shell has one too.", "What a shell has below the lowest energy that is counted, as in the 2s bands of N, O and F, is left out, so its count can be short.", "Energies are from the valence-band top, and states are counted down to −12 eV. A shell may have gaps between its marks, so its centre is a mean and needn't be a level. Weight in a distant band can pull a mark far out, and the centre too.", "The U lowers the filled states of the shell that it acts on and raises the empty ones, so these figures depend on its size.", "The shares of the highest filled and the lowest empty state are means over any states that are degenerate with them. Those within 0.3 eV can differ, since a flatter band nearby can outweigh that state.", "The rest of the states lies in shells that aren't named, such as most elements' outer s, or in no orbital, as between the atoms. Most metals' empty p shells aren't projected on, so their neighbours' counts and shares take in part of that weight.", "The remaining notes are on the crystal's structure and ground state.", "In our tests on oxides of divalent Mn or Ni, the gap in r²SCAN with a U was mostly too narrow, by up to 1.8 eV.", "r²SCAN+U+rVV10 can choose the wrong magnetic order, or give one to a crystal that really has none."], "structure": {"cell": {"a": 5.211, "b": 9.792, "c": 8.569, "beta": 124.29}, "sites": [["Ni", "2a", 0, 0, 0], ["H", "4e", 0.1199, 0.2209, 0.5095], ["H", "4e", 0.4126, 0.5755, 0.3393], ["H", "4e", 0.4244, 0.0487, 0.7323], ["H", "4e", 0.4641, 0.611, 0.1017], ["P", "4e", 0.0986, 0.7156, 0.8387], ["O", "4e", 0.0127, 0.1678, 0.8578], ["O", "4e", 0.1325, 0.6306, 0.3631], ["O", "4e", 0.1393, 0.1651, 0.6154], ["O", "4e", 0.4167, 0.6431, 0.9777], ["O", "4e", 0.462, 0.0363, 0.2047]], "relaxed_in": "r²SCAN+U+rVV10 (U = 2.4 eV on Ni)", "starting_structure": "a calculated one from the Materials Project"}, "values": {"filled_shells": {"Ni 3d": {"electrons_per_atom": 8.2, "centre_eV": -1.92, "lower_mark_eV": -4.7, "upper_mark_eV": -0.5}, "H 1s": {"electrons_per_atom": 0.4, "centre_eV": -7.35, "lower_mark_eV": -9.2, "upper_mark_eV": -4.4}, "P 3p": {"electrons_per_atom": 1.1, "centre_eV": -5.58, "lower_mark_eV": -8.0, "upper_mark_eV": -2.4}, "O 2p": {"electrons_per_atom": 5.0, "centre_eV": -3.5, "lower_mark_eV": -7.7, "upper_mark_eV": -0.8}}, "shares_within_0.3_eV_of_the_valence_band_top_percent": {"O 2p": 73, "Ni 3d": 25, "the rest": 2}, "shares_within_0.3_eV_of_the_conduction_band_bottom_percent": {"Ni 3d": 87, "O 2p": 8, "P 3p": 1, "the rest": 4}, "shares_of_the_highest_filled_state_percent": {"O 2p": 72, "Ni 3d": 26, "the rest": 1}, "shares_of_the_lowest_empty_state_percent": {"Ni 3d": 87, "O 2p": 6, "P 3p": 2, "the rest": 5}}, "ground_state": {"method": "r²SCAN+U+rVV10", "program": "our DFT code", "energy_above_hull_meV_per_atom": 0, "magnetic_order": "antiferromagnetic"}, "run_times": {"this_property": ["Our DFT code, r²SCAN+U+rVV10 single point with density of states (42 atoms, 60 k-points, 528-point k-mesh for the density of states, spin-polarised): 12 min on 16 vCPUs (AMD EPYC)."]}}